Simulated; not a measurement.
{"formula": "NbO2", "space_group": "I4_1/a", "property": "the elastic constants, and the bulk, shear and Young's moduli", "method": {"name": "small strains, starting from the crystal as relaxed in revTPSS", "program": "VASP 6.6.1", "run_in": "revTPSS", "as_run": ["VASP strained the relaxed crystal, in revTPSS."], "in_general": "The cell is strained slightly along each independent direction, its atoms are relaxed, and the elastic constants are read from the stresses, in the ground state's own method and magnetic order. The moduli are Hill's means for a dense polycrystal at 0 K. They say how a perfect crystal gives at first, and nothing of when it yields or breaks. Our DFT code, VASP or ABINIT gives the forces and stresses, and our own scripts fit the constants to them. Outside our DFT code they also relax the atoms, and they correct VASP's stress for its cutoff."}, "notes": ["VASP strained the relaxed crystal, in revTPSS."], "structure": {"origin_choice": 2, "cell": {"a": 13.732, "c": 6.018}, "sites": [["Nb", "16f", 0.113, 0.1233, 0.4739], ["Nb", "16f", 0.125, 0.3836, 0.2209], ["O", "16f", 0.013, 0.3733, -0.0148], ["O", "16f", 0.0271, 0.3764, 0.5059], ["O", "16f", 0.1248, 0.0236, 0.7484], ["O", "16f", 0.1254, 0.0125, 0.2565]], "relaxed_in": "revTPSS", "starting_structure": "a measured one from the Crystallography Open Database"}, "values": {"bulk_modulus_in_GPa": 224, "shear_modulus_in_GPa": 82, "Young's_modulus_in_GPa": 219}, "notes_on_the_results": {"notes": ["Elastic constants in GPa (atoms relaxed under strains of about 1%, x along a and y in the plane of a and b): C₁₁ = 368, C₁₂ = 106, C₁₃ = 176, C₃₃ = 377, C₄₄ = 82.4, C₆₆ = 48.3, C₁₆ = −0.8.", "A polycrystal, by Hill's mean: bulk modulus 224 GPa, shear modulus 82.0 GPa, Young's modulus 219 GPa, Poisson's ratio 0.34."]}, "run_times": {"this_calculation": ["The learned potential PET-OMat, finite-difference Hessian to precondition DFT's relaxation, 5 runs (48 atoms): 15 to 33 s each on 4 vCPUs (AMD EPYC), summing to 2.1 min.", "VASP, revTPSS relaxation in a fixed cell for the elastic constants, 5 runs (48 atoms, 160 k-points): from 29 min (2 steps) to 4.2 h (7 steps) on 32 vCPUs, summing to 13 h.", "VASP, revTPSS single point for the elastic constants (48 atoms, 160 k-points): 24 min on 16 vCPUs (AMD EPYC).", "Together these used 407 vCPU-hours."]}}